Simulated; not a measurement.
{"formula": "Mn2SiO4", "space_group": "Pnma", "property": "a structure, formation energy and energy above competing phases from up to four learned potentials", "method": {"name": "a look by learned potentials, starting from the crystal as relaxed in r²SCAN+U (U = 1.7 eV on Mn)", "program": "UPET 0.3.1; MACE 0.3.16; ASE 3.30", "run_in": "the learned potential PET-OMATPES", "as_run": ["Learned potentials relaxed the crystal again, with its symmetry kept, so the structure and all values here come from their relaxations and not from DFT's. They give no moments and no gap. This is PET-OMATPES's structure."], "in_general": "Up to four learned potentials, and not DFT, relax the crystal, its elements and its likeliest competing phases: PET-MAD 1.6 and PET-OMATPES, which learned r²SCAN, and PET-OMat and MACE-MPA-0, which learned PBE. The first that suits it gives the values. None has dispersion or tells magnetic orders apart. For nine in ten dense, nonmagnetic crystals, volume was within 1% of r²SCAN's, and energy above competing phases within 25 meV per atom. ASE relaxes each structure, and our own scripts compare their energies. A gas is taken as a solid, with a fixed correction to r²SCAN's gas in the potentials that learned that functional."}, "notes": ["potential | learned from | space group | volume (Å³ per atom) | formation energy (eV per atom) | height above the lowest mixture (meV per atom)", "PET-OMATPES learned plain r²SCAN, with no Hubbard U and no fitted references, so its energies aren't on the scale of a ground state in r²SCAN+U.", "Fixed settings of the potentials' relaxations of a crystal and its competing phases, unless a run says otherwise: BFGS moves the atoms and the cell together, in steps of up to 0.15 Å, until the forces are under 0.003 eV/Å or ten energies in a row lie within 0.04 meV per atom. It stops after 300 steps, or fewer in a cell of over 20 atoms, and has then settled only if its energy moved by under 2 meV per atom in the last fifth of those steps."], "structure": {"cell": {"a": 10.587, "b": 6.272, "c": 4.903}, "sites": [["Mn", "4a", 0, 0, 0], ["Mn", "4c", 0.219, 0.25, 0.4862], ["Si", "4c", 0.4034, 0.25, 0.927], ["O", "4c", 0.0467, 0.25, 0.7104], ["O", "4c", 0.4063, 0.25, 0.2576], ["O", "8d", 0.164, 0.5415, 0.2867]], "relaxed_in": "r²SCAN+U (U = 1.7 eV on Mn)", "starting_structure": "a measured one from the Crystallography Open Database"}, "values": {"volume_in_a_learned_potential_at_its_own_relaxed_structure_in_Å³_per_atom": 11.51, "formation_energy_in_a_learned_potential_at_its_own_relaxed_structures_in_eV_per_atom": -2.441, "energy_above_competing_phases_in_a_learned_potential_at_its_own_relaxed_structures_in_meV_per_atom": -31}, "notes_on_the_results": {"notes": ["Learned potentials relaxed the crystal again, with its symmetry kept, so the structure and all values here come from their relaxations and not from DFT's. They give no moments and no gap. This is PET-OMATPES's structure.", "Relaxed Mn₂SiO₄: space group Pnma, 28 atoms in the primitive cell, 11.51 Å³ per atom, 4.16 g/cm³", "{\"group\": \"Pnma\", \"cell\": {\"a\": 10.556, \"b\": 6.245, \"c\": 4.889}, \"sites\": [[\"Mn\", \"4a\", 0, 0, 0], [\"Mn\", \"4c\", 0.2192, 0.25, 0.4855], [\"Si\", \"4c\", 0.4029, 0.25, 0.9288], [\"O\", \"4c\", 0.0465, 0.25, 0.7096], [\"O\", \"4c\", 0.4063, 0.25, 0.2605], [\"O\", \"8d\", 0.1646, 0.5406, 0.2879]]}", "Neighbours: Mn1 has 6 O (2 at 2.17, 2 at 2.19 and 2 at 2.25 Å) [MnO₆ octahedron, angles 72 to 108°]. Mn2 has 6 O at 2.13 to 2.32 Å [MnO₆ octahedron, angles 68 to 116°]. Si has 4 O (1 at 1.62, 2 at 1.64 and 1 at 1.66 Å) [SiO₄ tetrahedron, angles 103 to 115°]. O1 has 1 Si at 1.66 Å and 3 Mn (1 at 2.13 and 2 at 2.17 Å). O2 has 1 Si at 1.62 Å and 3 Mn (2 at 2.19 and 1 at 2.26 Å). O3 has 1 Si at 1.64 Å and 3 Mn (1 at 2.14, 1 at 2.25 and 1 at 2.32 Å). The shortest Mn–Si distance is 2.81 Å, Mn–Mn 3.12 Å and Si–Si 3.80 Å.", "PET-OMATPES | r²SCAN | Pnma | 11.51 | −2.441 | −31", "PET-OMat | PBE | Pnma | 12.10 | not given | not given", "MACE-MPA-0 | PBE | Pnma | 12.28 | not given | not given", "Each potential's energies are on its own scale. It relaxed the elements too, and the listed phases that were likeliest to compete: 6 compounds of other formulas. In PET-OMATPES the energy above these competing phases is −31 meV per atom, which is the height above the mixture.", "PET-MAD is left out, since it learned from calculations without spin. PET-OMat and MACE-MPA-0 learned the oxides and fluorides of Mn with a Hubbard U and the metal without, so those energies can't be compared. Given the above, the following numbers count as no result, and can be far off. PET-MAD gave a volume of 9.25 Å³ per atom, a formation energy of −1.813 eV per atom and a height of 161 meV per atom above the lowest mixture. PET-OMat gave a formation energy of −1.712 eV per atom and a height of −42 meV per atom above the lowest mixture. MACE-MPA-0 gave a formation energy of −1.667 eV per atom and a height of −43 meV per atom above the lowest mixture.", "In PET-OMATPES, PET-OMat and MACE-MPA-0, the lowest mixture is 71% MnSiO₃ (from the Materials Project, space group P-1) and 29% MnO (from the Materials Project, space group Fm-3m), by atoms. In PET-MAD, it is 57% MnO (from the Materials Project, space group P6_3mc) and 43% SiO₂ (from the Materials Project, space group P3_221), by atoms.", "Relaxing the crystal took 21 steps in PET-OMATPES (from PET-OMat's result), 21 steps in PET-OMat and 22 steps in MACE-MPA-0."]}, "run_times": {"this_calculation": ["The learned potentials MACE-MPA-0, PET-MAD, PET-OMat and PET-OMATPES, relaxation in each, 12 runs: from 22 s (2 atoms) to 2.2 min (70 atoms) on 4 vCPUs, summing to 11 min."]}}